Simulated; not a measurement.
{"formula": "CaPb2Sn3Se6", "space_group": "C2/m", "property": "Mössbauer parameters", "of": {"nucleus": "119Sn"}, "method": {"name": "r²SCAN+rVV10", "program": "dft", "known_error": "In our tests its isomer shifts missed 27 measured ones by 0.12 mm/s on average, and its splittings were typically a quarter off, and too large for tin(II)."}, "notes": ["The parameters are for atoms at rest. Velocities are for the γ ray of 23.87 keV. The splitting has the sign of eQVzz, for the excited level's tabulated quadrupole moment Q of −132 mb (Stone, IAEA, INDC(NDS)-0833, 2021). A site's number counts its element's sites in the structure's order.", "The isomer shift is against CaSnO₃ or SnO₂, from the density at the nucleus by a straight line that is fitted to the measured shifts of 27 sites. How well it ranks similar crystals hasn't been tested.", "Spin–orbit coupling is left out, which can move the gradients at and beside Pb and Sn. In our tests it moved some heavy elements' by next to nothing, and Bi's in Bi₂Se₃ by over half.", "The remaining notes are on the crystal's structure and ground state.", "The ground state's two gaps alone don't show whether spin–orbit coupling has inverted the bands.", "Without spin–orbit coupling, the gap in r²SCAN+rVV10 of a compound of Pb, Bi or Po can be far wider than the real one, as it is in PbTe and Bi₂Te₃.", "With spin–orbit coupling a gap in r²SCAN+rVV10 is usually too narrow, unless the bands are inverted, so it needn't be nearer the real one than the gap without."], "structure": {"cell": {"a": 18.645, "b": 4.264, "c": 8.557, "beta": 103.22}, "sites": [["Ca", "2a", 0, 0, 0], ["Pb", "4i", 0.3334, 0, 0.6679], ["Sn", "2c", 0, 0, 0.5], ["Sn", "4i", 0.3358, 0, 0.165], ["Se", "4i", 0.163, 0, 0.074], ["Se", "4i", 0.1646, 0, 0.5856], ["Se", "4i", 0.497, 0, 0.2432]], "relaxed_in": "r²SCAN+rVV10", "starting_structure": "a calculated one from the Alexandria database"}, "values": {"sites": {"Sn1": {"isomer_shift_mm_per_s": 3.93, "quadrupole_splitting_mm_per_s": 0.4, "Vzz_1e21_V_per_m2": -4.84, "asymmetry": 0.08, "Vzz_axis": "towards a neighbouring Se"}, "Sn2": {"isomer_shift_mm_per_s": 3.8, "quadrupole_splitting_mm_per_s": -0.19, "Vzz_1e21_V_per_m2": 2.25, "asymmetry": 0.09, "Vzz_axis": "towards a neighbouring Se"}}, "mean_isomer_shift_mm_per_s": 3.85}, "ground_state": {"method": "r²SCAN+rVV10", "program": "dft", "energy_above_hull_meV_per_atom": 43, "magnetic_order": "none"}, "notes_on_the_results": {"notes": ["By Löwdin's projections, Sn1's valence shell holds 1.93 s and 1.63 p electrons, of which the p orbital along the axis of Vzz holds 0.57 electrons, and the two across it 0.53 each on average; Sn2's valence shell holds 1.90 s and 1.69 p electrons, of which the p orbital along the axis of Vzz holds 0.55 electrons, and the two across it 0.57 each on average. These counts move charge from anions to cations, so they compare only between sites with like neighbours, and to about 0.03 electron. In our tests an imbalance of under 0.2 electron followed the gradient poorly. In a few test crystals an s electron was worth about +3.6 mm/s of shift, and a p electron −0.4."]}, "run_times": {"this_property": ["r²SCAN+rVV10 single point with electric field gradients (12 atoms, 135 k-points): 19 s on 16 vCPUs (Intel Xeon).", "r²SCAN+rVV10 single point (12 atoms, 135 k-points): 34 s on 16 vCPUs (Intel Xeon).", "Together these used 14 vCPU-minutes."]}}